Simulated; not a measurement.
{"formula": "SrHI", "space_group": "P4/nmm", "property": "infrared spectrum", "method": {"name": "r²SCAN+rVV10, from the harmonic vibrations at Γ and the Born charges, with the response to a field in r²SCAN", "program": "dft", "known_error": "In our tests of r²SCAN on 200 measured infrared and Raman lines of 41 crystals, half of the frequencies were within 1.6% and nine in ten within 7%, soft ones worst, but no intensity was compared with a measurement."}, "notes": ["By symmetry, the optical modes are 2A1g + B1g + 3Eg, seen in Raman spectra alone; and 2A2u + 2Eu, seen in infrared spectra alone.", "Only a few kinds of bond are examined in naming a mode's motion, so it may also stretch others.", "The lines are at their harmonic, transverse frequencies. Stability away from Γ wasn't calculated. Intensities are areas, averaged over directions and for a mole of the formula as it's written. A relative one has the largest as 100, and is null where symmetry forbids the line. Brackets give the direction of the field that is absorbed. Only the main shares of the kinetic energy are given.", "The values leave out spin–orbit coupling.", "The remaining notes are on the crystal's structure and ground state.", "The gap in r²SCAN+rVV10 is typically 20 to 30% too narrow, by our tests.", "With spin–orbit coupling a gap in r²SCAN+rVV10 is usually too narrow, so it needn't be nearer the real one than the gap without."], "values": {"infrared_active_lines": 4, "strongest_line_cm-1": 759, "its_intensity_km_per_mol": 2205, "total_intensity_km_per_mol": 3410, "highest_polar_longitudinal_frequency_cm-1": 1001, "lines": [{"frequency_cm-1": 65, "symmetry": "Eg", "relative_intensity": null, "raman_active": true, "kinetic_energy": "I 85%"}, {"frequency_cm-1": 68, "symmetry": "A1g", "relative_intensity": null, "raman_active": true, "kinetic_energy": "I 78%, Sr 22%"}, {"frequency_cm-1": 82, "symmetry": "A2u (∥ c)", "relative_intensity": 2, "raman_active": false, "kinetic_energy": "Sr 59%, I 41%"}, {"frequency_cm-1": 101, "symmetry": "Eu (⊥ c)", "relative_intensity": 4, "raman_active": false, "kinetic_energy": "Sr 59%, I 41%"}, {"frequency_cm-1": 126, "symmetry": "Eg", "relative_intensity": null, "raman_active": true, "kinetic_energy": "Sr 85%"}, {"frequency_cm-1": 134, "symmetry": "A1g", "relative_intensity": null, "raman_active": true, "kinetic_energy": "Sr 78%, I 22%"}, {"frequency_cm-1": 759, "symmetry": "Eu (⊥ c)", "relative_intensity": 100, "raman_active": false, "kinetic_energy": "H 99%", "motion": "stretches Sr–H"}, {"frequency_cm-1": 821, "symmetry": "B1g", "relative_intensity": null, "raman_active": true, "kinetic_energy": "H 100%", "motion": "stretches Sr–H"}, {"frequency_cm-1": 863, "symmetry": "Eg", "relative_intensity": null, "raman_active": true, "kinetic_energy": "H 100%", "motion": "stretches Sr–H"}, {"frequency_cm-1": 909, "symmetry": "A2u (∥ c)", "relative_intensity": 49, "raman_active": false, "kinetic_energy": "H 99%", "motion": "stretches Sr–H"}]}, "structure": {"origin_choice": 2, "cell": {"a": 4.303, "c": 8.381}, "sites": [["Sr", "2c", 0.25, 0.25, 0.1551], ["H", "2a", 0.75, 0.25, 0], ["I", "2c", 0.25, 0.25, 0.6678]], "relaxed_in": "r²SCAN+rVV10", "starting_structure": "a calculated one from the Materials Project"}, "ground_state": {"method": "r²SCAN+rVV10", "program": "dft", "energy_above_hull_meV_per_atom": 0, "magnetic_order": "none"}, "notes_on_the_results": {"notes": ["The Born charges, as means over directions and each element's atoms, are 2.29 for Sr, −1.05 for H and −1.24 for I."]}, "run_times": {"this_property": ["r²SCAN+rVV10 finite-difference Γ-point phonons with their ground state (6 atoms, 64 k-points): 35 s on 16 vCPUs (Intel Xeon).", "r²SCAN DFPT permittivity and Born charges with their ground state (6 atoms, 64 k-points, further k-points of its own for the field's response): 19 s on 4 vCPUs (AMD EPYC).", "Together these used 11 vCPU-minutes."]}}